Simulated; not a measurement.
{"material": "amorphous SiO₂/largely crystalline HfO₂ with an oxide layer of 50% Ca and 50% Ta", "family": "dipole layers between amorphous silica and largely crystalline hafnia", "design": {"dopant": "Ta", "codopant": "Ca", "share": 50}, "added_cations_1e14_per_cm2": {"Ca": 3.63, "Ta": 3.63}, "method": "Learned potentials made this structure. NEP89 quenched the two films, and PET-MAD relaxed them, and then, with every mass set to 25 u, melted the middle of the stack at 5000 K, held it at 3200 K for 4.5 ps, cooled it to 1400 K in 9 ps and then to 100 K, and relaxed it. r²SCAN at 500 eV (PAW, Γ point, dipole correction) then relaxed it for up to 12 steps, towards 0.12 eV/Å. Atoms tagged 0 stayed where the potentials put them, and those tagged 2 moved as one body. The undoped stacks' and crystalline oxides' values were calculated beforehand in the DFT code, with the same PAW files. A threshold shift is the vacuum step of a blank, which is the same stack with a layer of HfO₂, less this stack's.", "check_against_measurements": "This method missed its check: for six elements, differences between mean shifts were 0.32 V off, where 0.25 was allowed and predicting no change gives 0.44. That supports a large change's direction, and not its size. The other quantities are unchecked. No measured shift was compared for Ca.", "limits": "There is no silicon channel, gate metal or fixed charge, and the layer was put at the interface by hand. The potentials have no explicit long-range electrostatics. PET-MAD's energies favour large dipoles more than r²SCAN's do, so it probably exaggerates differences between layers. The slab's free faces can set its gap. The melt's height is fixed by an assumed volume for each oxide, which the added thickness mostly repeats.", "note": "This is one small glass. Its step scatters from glass to glass by 0.6 to 1.2 V, depending on the layer, so only the mean of many is a prediction. A state's shares are as the DFT code divides it among the atoms, and another division would give other shares.", "zero_of_the_shifts": "The blank only adds HfO₂ to HfO₂, which should shift nothing, yet its vacuum step lies 0.26 ± 0.05 V from that of the stack with no layer, for an unknown cause. So the zero of these shifts is unsure by about that much, and those from the blank were mostly more negative than the measured ones.", "threshold_shift_of_all_cells_V": {"mean": -0.554, "standard_error": 0.076, "cells": 128, "mean_from_the_stack_with_no_layer": -0.289}, "r2SCAN": {"vacuum_step_hafnia_less_silica_eV": 0.816, "slab_gap_eV": 3.314, "highest_filled_state_shares": {"O": 0.96, "Si": 0.0, "Hf": 0.02, "Ta": 0.01, "Ca": 0.01}, "lowest_empty_state_shares": {"O": 0.65, "Si": 0.33, "Hf": 0.0, "Ta": 0.0, "Ca": 0.02}, "threshold_shift_V": -2.638, "largest_force_left_eV_per_angstrom": 0.073, "dopants": {"Ca": {"effective_coordination_number": 4.65, "oxygen_bond_angstrom": 2.314, "share_of_its_oxygens_on_Si": 0.53, "share_of_its_oxygens_on_Hf": 0.35}, "Ta": {"effective_coordination_number": 4.65, "oxygen_bond_angstrom": 1.919, "share_of_its_oxygens_on_Si": 0.22, "share_of_its_oxygens_on_Hf": 0.56}}, "Si_O_Si_bridges": 43, "oxygens_on_one_Si": 10, "O_O_bonds": 0}, "structure_from_the_learned_potentials": {"cell_angstrom": [10.5, 10.5, 29.0], "elements": "O O Si O O O O O O Si Si Si Si O O Si O Si O O O Si Si O O Si O O Si O O O O Si O Si Si O O Si O O O O O O O O Si O O O Si O O O O Si Si Si Si O Si Si O O O O O Si O O Hf O O Hf O Hf Hf O O O Hf Hf O O Hf O Hf O Hf O O O Hf O Hf O O O O O Hf O O O O O O O O O O O O O O O O Hf O O Hf Hf O O O Hf O O Hf Hf O O O Hf O O Hf Hf O Hf Hf Hf Ta O Ta Ca O Ca O Ca O O Ta O O Ta O O O O O O Ca O", "tags": "1100100101001000111011101110101010011110011010010110010101100001001110102121212121212111222222121111122122221112111121111112112222112222122121221111111111111111111111", "positions_angstrom": [[8.593, 3.94, 11.617], [4.648, 8.131, 9.867], [0.344, 5.976, 6.127], [9.718, 9.804, 5.315], [6.381, 3.235, 10.172], [4.152, 6.838, 7.814], [7.251, 0.693, 5.2], [9.974, 5.763, 10.28], [0.529, 8.757, 7.434], [6.461, 0.27, 11.226], [0.458, 9.596, 8.806], [3.5, 6.407, 6.387], [5.636, 5.615, 13.046], [6.832, 5.11, 6.677], [0.654, 3.058, 7.858], [5.507, 4.121, 6.545], [6.948, 0.012, 9.65], [9.737, 7.395, 10.642], [7.418, 5.329, 8.974], [6.113, 8.684, 7.819], [2.408, 2.032, 9.726], [6.014, 4.518, 9.264], [7.508, 8.116, 12.651], [4.323, 5.068, 5.93], [0.417, 7.784, 11.66], [1.886, 8.255, 11.146], [5.064, 5.141, 14.523], [5.189, 3.599, 8.053], [0.942, 2.145, 9.157], [5.562, 2.706, 5.673], [6.379, 9.648, 15.903], [8.28, 10.356, 7.403], [7.255, 1.586, 11.887], [6.818, 10.139, 8.086], [4.544, 0.043, 5.283], [1.117, 3.468, 13.537], [1.824, 4.902, 16.291], [4.934, 0.7, 11.08], [9.748, 8.62, 9.513], [5.759, 1.071, 5.837], [3.595, 9.379, 7.434], [4.489, 6.302, 12.14], [2.55, 6.855, 10.526], [9.48, 6.137, 7.056], [2.091, 2.233, 13.287], [8.721, 3.647, 7.407], [3.735, 7.748, 5.425], [1.69, 9.288, 9.845], [0.486, 8.895, 5.8], [10.444, 2.927, 10.209], [8.32, 7.501, 11.392], [1.92, 6.02, 6.604], [4.563, 8.34, 8.238], [6.689, 6.811, 13.195], [1.916, 9.595, 5.355], [4.886, 5.457, 9.862], [0.292, 7.362, 5.23], [4.144, 6.714, 10.609], [7.174, 3.195, 11.628], [8.717, 0.44, 5.931], [3.476, 9.358, 5.805], [0.119, 4.393, 5.648], [10.071, 3.192, 6.642], [10.093, 4.289, 11.058], [9.642, 1.796, 5.93], [0.574, 0.648, 8.43], [2.714, 8.935, 12.282], [10.11, 3.159, 14.126], [6.191, 4.155, 12.524], [8.234, 5.179, 7.544], [6.691, 9.414, 12.078], [5.866, 0.78, 7.433], [6.558, 6.113, 22.274], [0.154, 5.014, 16.357], [4.809, 7.226, 21.983], [6.54, 7.105, 18.396], [6.557, 4.74, 23.746], [4.716, 4.563, 19.718], [1.31, 3.449, 23.374], [7.166, 3.157, 19.651], [3.06, 4.74, 23.745], [3.197, 5.864, 20.082], [8.309, 8.699, 23.37], [3.078, 1.96, 18.454], [1.312, 9.954, 21.787], [1.229, 0.9, 18.334], [8.459, 4.627, 19.71], [6.501, 5.784, 20.126], [3.058, 6.113, 22.271], [3.058, 9.99, 23.746], [10.059, 0.866, 22.27], [10.059, 4.742, 23.746], [3.059, 2.299, 23.8], [6.559, 7.549, 23.799], [1.209, 9.803, 19.634], [1.31, 4.704, 21.79], [9.974, 7.305, 18.164], [10.104, 5.896, 20.2], [5.407, 5.321, 17.876], [1.982, 4.237, 14.766], [4.786, 8.109, 18.107], [8.307, 4.704, 21.791], [8.309, 3.449, 23.373], [8.045, 8.545, 17.947], [10.059, 2.301, 23.798], [3.058, 7.548, 23.796], [4.809, 1.978, 21.983], [10.059, 7.552, 23.798], [8.39, 3.086, 17.396], [6.719, 6.814, 16.302], [8.184, 0.684, 18.213], [8.307, 9.954, 21.786], [9.957, 0.656, 20.147], [10.219, 3.508, 19.364], [9.601, 7.545, 16.221], [3.158, 0.626, 20.064], [8.308, 7.228, 21.982], [2.891, 8.676, 19.565], [6.459, 0.564, 20.11], [6.592, 2.018, 18.154], [4.996, 0.402, 17.943], [2.788, 3.371, 19.926], [9.863, 1.812, 18.376], [6.558, 0.863, 22.273], [7.865, 4.529, 15.26], [4.85, 2.798, 18.819], [10.058, 9.992, 23.739], [1.31, 8.699, 23.37], [4.808, 9.951, 21.789], [1.31, 1.98, 21.983], [8.149, 9.782, 19.684], [1.408, 4.803, 19.621], [4.81, 4.702, 21.788], [6.56, 2.299, 23.799], [6.56, 9.99, 23.745], [4.809, 8.697, 23.372], [1.07, 8.846, 17.713], [8.309, 1.98, 21.982], [3.058, 0.863, 22.274], [2.797, 7.716, 17.633], [1.308, 7.229, 21.981], [4.794, 9.655, 19.644], [10.058, 6.114, 22.274], [4.81, 3.448, 23.372], [4.612, 10.339, 15.997], [4.537, 0.659, 14.341], [9.486, 3.644, 15.855], [4.437, 1.72, 9.232], [2.227, 3.899, 17.526], [1.15, 0.068, 16.1], [6.516, 8.518, 19.947], [3.909, 2.795, 14.852], [3.212, 1.361, 16.459], [5.85, 3.088, 16.42], [8.277, 8.846, 15.841], [9.966, 8.65, 19.716], [8.321, 8.606, 13.929], [6.209, 4.997, 16.058], [3.222, 9.094, 16.085], [0.052, 2.174, 16.485], [0.724, 4.395, 12.235], [9.384, 10.246, 15.913], [1.28, 6.381, 18.335], [2.748, 6.208, 16.273], [3.197, 0.5, 12.403], [8.368, 5.952, 18.243]]}, "structure_after_r2SCAN": {"cell_angstrom": [10.5, 10.5, 29.0], "elements": "O O Si O O O O O O Si Si Si Si O O Si O Si O O O Si Si O O Si O O Si O O O O Si O Si Si O O Si O O O O O O O O Si O O O Si O O O O Si Si Si Si O Si Si O O O O O Si O O Hf O O Hf O Hf Hf O O O Hf Hf O O Hf O Hf O Hf O O O Hf O Hf O O O O O Hf O O O O O O O O O O O O O O O O Hf O O Hf Hf O O O Hf O O Hf Hf O O O Hf O O Hf Hf O Hf Hf Hf Ta O Ta Ca O Ca O Ca O O Ta O O Ta O O O O O O Ca O", "tags": "1100100101001000111011101110101010011110011010010110010101100001001110102121212121212111222222121111122122221112111121111112112222112222122121221111111111111111111111", "positions_angstrom": [[8.593, 3.98, 11.607], [4.662, 8.158, 9.857], [0.344, 5.976, 6.127], [9.718, 9.804, 5.315], [6.356, 3.282, 10.21], [4.152, 6.838, 7.814], [7.251, 0.693, 5.2], [9.975, 5.809, 10.286], [0.529, 8.757, 7.434], [6.422, 0.334, 11.257], [0.458, 9.596, 8.806], [3.5, 6.407, 6.387], [5.657, 5.71, 13.062], [6.832, 5.11, 6.677], [0.654, 3.058, 7.858], [5.507, 4.121, 6.545], [6.86, 0.069, 9.646], [9.764, 7.44, 10.668], [7.418, 5.331, 8.969], [6.113, 8.684, 7.819], [2.398, 2.053, 9.726], [6.002, 4.536, 9.267], [7.527, 8.205, 12.66], [4.323, 5.068, 5.93], [0.46, 7.849, 11.658], [1.924, 8.323, 11.137], [5.013, 5.37, 14.529], [5.189, 3.599, 8.053], [0.932, 2.151, 9.164], [5.562, 2.706, 5.673], [6.313, 9.917, 15.825], [8.28, 10.356, 7.403], [7.256, 1.637, 11.892], [6.818, 10.139, 8.086], [4.544, 0.043, 5.283], [1.052, 3.698, 13.639], [1.776, 5.33, 16.241], [4.896, 0.788, 11.18], [9.752, 8.655, 9.518], [5.759, 1.071, 5.837], [3.595, 9.379, 7.434], [4.518, 6.354, 12.121], [2.567, 6.902, 10.533], [9.48, 6.137, 7.056], [1.926, 2.356, 13.549], [8.721, 3.647, 7.407], [3.735, 7.748, 5.425], [1.715, 9.285, 9.791], [0.486, 8.895, 5.8], [10.428, 2.959, 10.193], [8.358, 7.583, 11.416], [1.92, 6.02, 6.604], [4.563, 8.34, 8.238], [6.718, 6.892, 13.176], [1.916, 9.595, 5.355], [4.876, 5.49, 9.837], [0.292, 7.362, 5.23], [4.158, 6.75, 10.606], [7.166, 3.251, 11.663], [8.717, 0.44, 5.931], [3.476, 9.358, 5.805], [0.119, 4.393, 5.648], [10.071, 3.192, 6.642], [10.098, 4.326, 11.054], [9.642, 1.796, 5.93], [0.574, 0.648, 8.43], [2.761, 9.071, 12.218], [10.019, 3.638, 14.21], [6.205, 4.227, 12.575], [8.234, 5.179, 7.544], [6.665, 9.456, 12.047], [5.866, 0.78, 7.433], [6.482, 6.698, 22.259], [0.116, 5.476, 16.285], [4.733, 7.812, 21.968], [6.453, 7.64, 18.409], [6.48, 5.325, 23.731], [4.716, 4.985, 19.728], [1.234, 4.035, 23.359], [6.739, 3.909, 19.744], [2.984, 5.326, 23.73], [3.159, 6.394, 20.045], [8.233, 9.285, 23.355], [2.861, 2.535, 18.46], [1.236, 10.54, 21.772], [1.104, 1.386, 18.315], [8.36, 5.125, 19.668], [6.411, 6.418, 20.121], [2.982, 6.698, 22.256], [2.982, 10.575, 23.731], [9.983, 1.452, 22.255], [9.983, 5.328, 23.732], [2.983, 2.884, 23.786], [6.483, 8.134, 23.784], [1.149, 10.317, 19.642], [1.234, 5.289, 21.775], [9.896, 7.812, 18.253], [9.988, 6.471, 20.156], [5.312, 5.812, 17.884], [1.962, 4.592, 14.741], [4.702, 8.632, 18.076], [8.231, 5.29, 21.776], [8.233, 4.034, 23.358], [7.981, 9.068, 17.944], [9.983, 2.886, 23.783], [2.982, 8.134, 23.781], [4.733, 2.563, 21.968], [9.983, 8.137, 23.783], [8.361, 3.792, 17.698], [6.666, 7.25, 16.29], [8.14, 1.258, 18.217], [8.231, 10.539, 21.771], [9.888, 1.193, 20.162], [10.178, 4.023, 19.524], [9.547, 7.935, 16.287], [3.07, 1.16, 20.024], [8.232, 7.814, 21.967], [2.831, 9.198, 19.566], [6.407, 1.179, 20.108], [6.495, 2.545, 18.275], [5.172, 0.794, 17.912], [2.718, 3.915, 19.957], [9.801, 2.364, 18.475], [6.482, 1.449, 22.258], [7.785, 4.984, 15.305], [4.666, 3.26, 18.682], [9.982, 10.578, 23.724], [1.234, 9.285, 23.355], [4.732, 10.536, 21.774], [1.234, 2.566, 21.968], [8.077, 10.328, 19.673], [1.353, 5.362, 19.676], [4.734, 5.287, 21.773], [6.484, 2.884, 23.784], [6.483, 10.576, 23.73], [4.733, 9.282, 23.357], [1.002, 9.318, 17.75], [8.232, 2.565, 21.967], [2.982, 1.449, 22.259], [2.716, 8.16, 17.662], [1.232, 7.814, 21.966], [4.714, 10.191, 19.638], [9.982, 6.7, 22.259], [4.734, 4.033, 23.357], [4.598, 10.672, 16.092], [4.532, 1.03, 14.436], [9.378, 4.149, 15.928], [4.435, 1.712, 9.288], [2.094, 4.309, 17.48], [1.033, 0.539, 16.111], [6.435, 9.105, 19.929], [3.89, 3.119, 14.967], [3.205, 1.73, 16.569], [5.894, 3.522, 16.477], [8.228, 9.191, 15.813], [9.883, 9.212, 19.754], [8.313, 8.761, 13.916], [6.12, 5.448, 16.113], [3.126, 9.504, 16.087], [-0.19, 2.601, 16.525], [0.756, 4.439, 12.193], [9.307, 10.61, 15.768], [1.192, 6.851, 18.311], [2.714, 6.621, 16.274], [3.188, 0.637, 12.62], [8.264, 6.488, 18.261]]}, "run_times": ["melt and quench of 2 cells with the learned potential PET-MAD, 64 runs (166 atoms): 2,098 to 5,606 s each on 4 vCPUs (AMD EPYC, Intel Xeon).", "r²SCAN relaxation, 128 runs (166 atoms): 123 to 838 s each on 16 vCPUs (AMD EPYC, Intel Xeon).", "HSE06 single point, 4 runs (166 atoms): 647 to 908 s each on 16 vCPUs (AMD EPYC, Intel Xeon)."]}